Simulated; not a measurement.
{"formula": "Ag6TeS2", "space_group": "C2/c", "property": "surface energy and band edges", "of": {"face": "(3 1 -1)", "termination": "Ag (out of AgTe), with Ag at 1.04 Å, Ag at 1.40 Å, Te (out of AgTe) at 1.49 Å and S at 1.73 Å beneath it as cut"}, "method": {"name": "r²SCAN on a slab", "program": "dft"}, "notes": ["The cut isn't flat, but goes round some atoms.", "The slab is bare and stoichiometric. A learned potential (PET-OMat) chose its cut and starting positions, from which r²SCAN relaxed it, with its middle held.", "The values leave out spin–orbit coupling.", "The remaining notes are on the crystal's structure and ground state.", "r²SCAN puts Cu's and Ag's filled d levels too high, so such a compound's gap is typically 0.6 to 1.1 eV too narrow, and can close."], "caution": "Some of these results are doubtful; see the notes after them.", "values": {"surface_energy_J_per_m2": null, "ionisation_energy_eV": null, "electron_affinity_eV": null}, "structure": {"cell": {"a": 14.929, "b": 7.002, "c": 9.158, "beta": 124.72}, "sites": [["Ag", "8f", 0.0924, 0.233, 0.1995], ["Ag", "8f", 0.1076, 0.461, 0.928], ["Ag", "8f", 0.1347, 0.1323, 0.5743], ["Te", "4e", 0, 0.929, 0.25], ["S", "8f", 0.1808, 0.4579, 0.7389]], "relaxed_in": "r²SCAN", "starting_structure": "a calculated one from the Alexandria database", "slab": {"atoms": 54, "thickness_A": 12.2, "surface_cell": {"a": 8.6, "b": 11.53, "gamma": 101.9}}}, "ground_state": {"method": "r²SCAN", "program": "dft", "energy_above_hull_meV_per_atom": 29, "magnetic_order": "none"}, "notes_on_the_results": {"notes": ["More than 3.5 Å below the face, neighbouring atoms move 1.0 Å against each other as the slab relaxes, so it may no longer be a piece of this crystal. So its figures are unreliable, and none is given as a value.", "The cut breaks 8.2 Ag–Te (2.72 to 3.24 Å) and 4.1 Ag–S (2.52 to 2.58 Å) bonds per nm², besides 10.3 Ag–Ag (2.91 to 3.19 Å) and 2.1 Ag–S (3.37 Å) contacts, for the two new faces together."], "on_the_method": {"known_error": "None applies, since it gives no value."}}, "run_times": {"this_property": ["The learned potential PET-OMat, first guess at the structure, which DFT may not use (18 atoms): 12 s on 4 vCPUs (Intel Xeon).", "The learned potential PET-OMat, screening and relaxations of candidate slabs, 4 runs (at most 128 atoms): from 2.1 min (1 face) to 9.3 min (15 faces) on 16 vCPUs, summing to 17 min.", "r²SCAN relaxation in a fixed cell, 7 runs (cell with vacuum): from 71 s (54 atoms, 12 k-points, 8 steps) to 5.6 min (54 atoms, 12 k-points, 9 steps) on 16 vCPUs, summing to 16 min.", "r²SCAN single point, 10 runs: from 14 s (18 atoms, 80 k-points) to 1.7 min (54 atoms, 12 k-points, cell with vacuum) on 16 vCPUs, summing to 7.5 min.", "r²SCAN single point with band energies, 2 runs (54 atoms, 16 k-points, bands at 20 k-points, cell with vacuum): 97 s to 3.0 min each on 16 vCPUs (Intel Xeon).", "r²SCAN single point with band energies, 2 runs (18 atoms, bands at 1 k-point): 34 s (45 k-points) and 36 s (48 k-points) on 4 vCPUs (Intel Xeon).", "HSE06 single point with band energies (18 atoms, 45 k-points, bands at 2 k-points): 98 s on 16 vCPUs (Intel Xeon).", "HSE06 single point (18 atoms, 45 k-points): 5.0 min on 16 vCPUs (Intel Xeon).", "Together these used 14 vCPU-hours.", "These runs were for 5 cuts of its faces together."]}}